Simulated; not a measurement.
{"formula": "Si3N4", "space_group": "P31c", "property": "point defect", "of": {"defect": "interstitial Na"}, "method": {"name": "r²SCAN supercell at one k-point, searched from several starting structures in PBEsol, corrected for its size, and set against HSE06's band edges, with the energies of the states that are stable or nearly so from a larger supercell of 168 atoms", "program": "VASP 6.6.1, with our DFT code for the band edges and the permittivity, and pydefect 0.10.1 for the correction", "known_error": "This sort of defect wasn't checked systematically, but donors' levels deeper than 0.1 eV were 0.4 eV from measured ones on average, and anion vacancies' 0.6 eV; formation energies were 0.5 eV off for Schottky and Frenkel pairs, nearly all in halides, and a like calculation of neutral oxygen vacancies was 0.8 eV off; those tests had no larger supercell."}, "notes": ["Charges from +1 to −1 were calculated, in a supercell of 84 atoms whose images lie 9.6 Å apart. There, at one mean-value k-point, away from Γ, VASP relaxed 15 defect structures with PBEsol, and then, with r²SCAN, the best at each charge that the defect held. A relaxation stops, often at its first step in the second functional, once it is predicted to gain under 4 meV more in the first or 8 meV in the second, and that gain is counted. One that runs out of steps may have up to 50 meV left. The size correction (after Kumagai and Oba) uses a static permittivity of 7.6 to 7.8 by axis.", "Only its likeliest places were calculated, so a lower one may have been missed. Only the nearest neighbours are listed, so longer bonds may be left out. HSE06 often makes so wide a gap too narrow, by a few tenths of an eV or, in the widest, by over 2 eV, so levels may lie further from one edge or both than is given, and one just inside the true gap may be missed. The edges' error also passes into the formation energies of charged states, and of those with a shallow or localised carrier.", "The remaining notes are on the crystal's structure and ground state.", "The gap in r²SCAN is typically 20 to 30% too narrow, by our tests."], "caution": "Some of these results are doubtful; see the notes after them.", "values": {"host_band_gap_eV": 6.13, "stable_charges": [1], "further_charges_may_be_stable": true, "transition_levels": [], "formation_energy_with_fermi_level_at_valence_band_top_eV": {"+1": -2.8}, "formation_energy_with_fermi_level_in_mid_gap_eV": 0.27, "growth_for_these_energies": {"favours_the_defect": "most", "chemical_potentials_from_elements_at_0_K_eV": {"Na": -0.59}, "in_equilibrium_with": ["elemental Si", "solid NaSi₂N₃ from the Materials Project"]}}, "structure": {"cell": {"a": 7.752, "c": 5.62}, "sites": [["Si", "6c", 0.082, 0.5125, 0], ["Si", "6c", 0.0863, 0.8329, 0.2921], ["N", "2a", 0, 0, 0.2927], ["N", "2b", "1/3", "2/3", 0.9444], ["N", "6c", 0.0034, 0.6852, 0.0386], ["N", "6c", 0.0455, 0.3902, 0.2727]], "relaxed_in": "r²SCAN", "starting_structure": "a calculated one from the Materials Project"}, "ground_state": {"method": "r²SCAN", "program": "our DFT code", "energy_above_hull_meV_per_atom": 0, "magnetic_order": "none"}, "notes_on_the_results": {"notes": ["Aligned by the mean electrostatic potential, HSE06's valence-band top lies 0.70 eV below r²SCAN's, and its conduction-band bottom 0.10 eV above r²SCAN's, whose gap is 5.33 eV with the supercell's settings. Unless it is said below, a deep level stays put while those edges move, so its depth changes by that edge's shift.", "With r²SCAN, VASP also relaxed the states that are stable or nearly so in a larger supercell, of 168 atoms whose images lie 13.4 Å apart, and corrected them likewise. That changed their energies by 0.00 eV at +1 and +0.17 eV at −1. The results include those changes, while the structures and any other state's energy are the first cell's. Counting from the valence-band top, the first cell alone gave (+1/−1) unsettled at 5.14 eV.", "At a charge of +1, it has 7 N at 2.35 to 2.64 Å and 3 Si at 2.86 Å. At a charge of −1, it has 7 N at 2.36 to 2.77 Å and 3 Si at 2.76 to 2.87 Å, and one Si atom has moved 0.8 Å away from it.", "From its element at 0 K, whatever else that would form, it costs 0.59 eV less.", "At a charge of −1 the defect has more electrons than its kind usually holds. The extra electrons may be trapped on the host's atoms beside it, and no run shows whether they would be lower if trapped far away.", "These further numbers aren't settled. A state at a charge of 0 isn't counted, since a carrier might trap itself more deeply. If it is counted, then by r²SCAN's own states, at +1, 0 and −1, the metastable (+1/0) lies 0.53 eV below the conduction-band bottom. At a charge of 0 the search for a trapped electron found one that is bound by 0.82 eV, but only 24% of it lies on its leading atom. The distortion that traps the electron costs 1.75 eV, so that its light would peak at 3.57 eV.", "A charge more negative than 0 would be unusual for this defect, and isn't counted. Whether a charge more negative than +1 is stable isn't known, since that turns on an energy that this method can't give.", "These numbers aren't settled, and are only for information. With the Fermi level at the valence-band top, the formation energy came out at 7.65 eV at a charge of −1. Counted from the valence-band top, the runs put the level (+1/−1) at 5.22 eV.", "N₂ is taken as no richer than at 1000 K and 1 bar, and all else is at 0 K. With the Fermi level less than 2.80 eV above the valence-band top its energy is below zero, so it would form until it had pushed the Fermi level back.", "Another form of this crystal is 3 meV per atom lower, so this one may be unstable to a distortion that this supercell can't hold.", "The functionals r²SCAN and HSE06 agree that this defect can turn positive (a donor level), and that it is stable at a charge of +1. A level counts here however deep it is, and needn't dope the crystal. Further charges may be stable in each. These results aren't independent: the hybrid starts from r²SCAN's structures and spins and tries no other charge, and r²SCAN takes HSE06's band edges. The defect wasn't calculated in DD-RSH-CAM.", "Across a series of dopants between the atoms in this crystal, r²SCAN, HSE06 and DD-RSH-CAM agree on the trend of the levels that all three give as values. Among 6 dopants, 23 pairs of those levels have the same charges and lie at least 5% of the gap apart in some functional, and all three put 23 of these pairs in the same order. That leaves out any level that one of them doesn't settle, on which they may agree less. On whether a dopant can turn positive, negative, both or neither anywhere in the gap, they agree for 6 of the 6 whose stable charges all three give."]}, "run_times": {"this_property": ["Our DFT code, r²SCAN single point (28 atoms, 36 k-points): 8 s on 4 vCPUs (AMD EPYC).", "Our DFT code, HSE06 single point with band energies (28 atoms, 24 k-points, bands at 1 k-point): 51 s on 16 vCPUs (AMD EPYC).", "Our DFT code, r²SCAN single point with band energies (28 atoms, 80 k-points, bands at 4 k-points): 10 s on 4 vCPUs (AMD EPYC).", "Our DFT code, r²SCAN DFPT Γ-point phonons, permittivity and Born charges with their ground state (28 atoms, 36 k-points, further k-points of its own for the field's response): 52 s on 16 vCPUs (AMD EPYC).", "pydefect, finite-size charge corrections, 28 runs: 2 to 3 s each on 4 vCPUs (Intel Xeon), summing to 58 s.", "Its runs, timed or not, include those on the perfect crystal, and any on an element, but not those behind its hull of competing phases."]}}